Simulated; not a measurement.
{"film": "amorphous In–Zn oxide (In:Zn = 1:2)", "defect": "one N in place of an O", "series": "N atoms in place of O in amorphous In–Zn oxide (In:Zn = 1:2), from site to site", "method": "Plane-wave PAW DFT in our DFT code, at the one k-point (¼, ¼, ¼) and at the film's own fixed lattice. r²SCAN found the structures, with the middle of a smooth cutoff at 330 eV in the searches and then at 540 eV. HSE06, DD-PBE0 and HISS are single points at those structures, at 510 eV. DD-PBE0 has 1/ε∞ = 0.249 of exact exchange, by the film's calculated ε∞, and HISS is a double range-separated hybrid. An even number of electrons was relaxed without spin, and then tested for a lower magnetic state in r²SCAN, but not in the hybrids. \"HSE06, relaxed\" is no single point, but has each structure converged again in HSE06. At each charge DFT relaxed starting structures about the site. Where a first round of those gave a form of the wanted sort, with an even number of electrons, a learned potential proposed more. The lowest form of that sort was taken, which needn't be the lowest in the cell. Where hops were searched, it then settled, step by step, into any lower minimum that it reaches with its charge kept, either over less than 0.2 eV or, if that minimum is no hop away, by a way no higher than its lowest hop. The film wasn't annealed about it. At −1 it's the ion N³⁻ at the chosen O's site, or within 2.5 Å of it. At 0 that N has one hole, and at +1 it's bonded to a neighbouring O, wherever the two then lie. A lone N with two holes, or one that is bonded to several O, wasn't searched. A single hole counts as trapped if two atoms have at least 0.45 of its spin in r²SCAN, by Hirshfeld's moments. r²SCAN tends to spread a hole, and to distort the film too little about it. It may find none where a hybrid would, and the hybrids' single points may bind one too weakly. That, or a missed form, would make the correlation energy U too low. A formation energy has the Fermi level at the same method's conduction edge, counts N from ½N₂ and O from ½O₂ at rest, and has Kumagai and Oba's correction for a charge's images. A level (q/q′) is the Fermi level at which those charges' lowest forms tie. Unless they say otherwise, levels are counted from the same method's conduction edge in the perfect cell, with its atoms at rest, so a positive one is in the band. The valence edge is that cell's highest filled level, and a level under it means that the holes would rather be in the band. Two charges' forms may lie at different places, and what is calculated from both then includes the energy of that move. The edges are from a 2×2×2 mesh through Γ. Electrons that spread over more than a quarter of the atoms are the band's, and give no value. Atoms' charges and spins, lengths and harmonic wavenumbers are r²SCAN's, the last with all but the defect's own atoms held. A free energy adds the ideal gases, those atoms' modes and an O₂'s spin states, less the chosen O's three modes for each O of the film that those atoms include or replace, and no other change in the film's vibrations or edges. To see whether the glass itself had relaxed, each of r²SCAN's forms was undone and relaxed, which can miss a gain. A form one hop away wasn't, and may include one. It's the end of a hop that was recorded, and others may end lower. In, Ga and Zn count as bonded to O, F or N within 2.65, 2.35 and 2.5 Å, and to Cl within 0.35 more. Two anions are bonded within 2.1 Å, or 2.3 with Cl. A metal's count of O leaves out an added O₂. Its bond to O is broken or made if it passes that length by 0.15 Å on both sides. Coordinates are in Å from the middle of the defect's anions, or from the O that has most of a lone hole, as are a form's distances to the chosen site and to other forms. The film's change leaves out any atom that is added or taken out, with its bonds.", "film's_making": "The film is modelled by 7 cubic, periodic and stoichiometric cells of 156 atoms, with no surface and no hydrogen of their own. A learned potential cooled each from a melt, at 10 K/ps from 1,900 to 700 K, at no pressure. 1 more of this film's cells was dropped for beginning to crystallise. r²SCAN relaxed the cells to zero pressure, though a cube keeps a shear stress of about 1 GPa, and aged them: it put a vacancy (neutral, and +2) or a proton at each O, or a hydride beside each metal atom, relaxed, undid that and relaxed again, and kept any form that was over 0.04 eV lower with no O–O or metal–metal bond. A wider search can still find lower ones. A sputtered or ALD film isn't made so, and its structure may differ.", "known_errors": "At 30 sites of ten such defects in three compositions, r²SCAN's search was repeated with up to twice the starts and other random shakes. Of their 55 forms, 51 kept their energy within 0.05 eV. The other four differed by 0.3 to 0.5 eV (20 to 35% of r²SCAN's mean gap), two each way, so a search can miss a lower form. In cells four times as large, relaxed again in r²SCAN at the lower cutoff and with no new search, 55 formation energies moved by 0.13 eV, and 39 levels by 0.12 (root mean squares; both about 9% of that gap). Those of charged added O, of two holes and of two trapped electrons moved by up to 0.5. At the same structures, 16 r²SCAN levels differed in VASP by 0.04 eV, and 47 formation energies by 0.08 (root mean squares; 3 and 6% of that gap). From each method's conduction edge, 27 two-electron levels of added O, and of N, F or Cl in an O's place, lay on average 0.60 eV higher in r²SCAN than in the RPA with G₀W₀'s edge, and 0.42 higher in HSE06 (20 and 14% of G₀W₀'s gap). DD-PBE0's and HISS's differed from the RPA's by 2 and 4% of it (root mean squares).", "lab_check": "No energy or level of this defect in an amorphous film was compared with a measurement, so those and their trends with composition are unchecked. In crystals, the enthalpies of making Zn₃N₂, GaN and InN from their metals' oxides and N₂, with O₂ given off, were compared with measured ones, at 298 K and with r²SCAN's harmonic modes. HSE06's were 8% too low (0.39 eV for each N; a root mean square), which misses our bar of 0.2 eV, DD-PBE0's 8%, r²SCAN's 6% and HISS's 3%. HSE06's changes between metals were off by 22% of the measured changes, within our bar of 50%. In crystalline ZnO, the (0/−1) level's depth under the conduction edge was compared with a measured optical threshold. HSE06's was 45% too shallow (0.95 eV), which misses our bar of 0.3 eV, r²SCAN's 72%, DD-PBE0's 30% and HISS's 27%, though a threshold can overstate a level's depth. There HSE06 puts most of the neutral form's hole on N, as is observed. The level's change between oxides is unchecked. HSE06's gap of amorphous InGaZnO₄ is 21% under measured ones, and DD-PBE0's and HISS's are 8 to 9% over.", "cell": {"atoms": "In24 Zn48 O84", "side_Å": 12.53, "film's_density_g/cm³": 6.17}, "site": "cell 2, site 115 (In3Zn), an O that was chosen at random, apart from its cell's others, though its defect then led to a lower form of the cell", "that_O_in_the_perfect_film": {"its_metals_(and_how_many_O_each_has)": "Zn at 1.96 Å (4 O), In at 2.22 Å (5 O), In at 2.23 Å (5 O), In at 2.26 Å (6 O)", "Bader_charge_e": -1.3, "electron's_potential_energy_over_the_mean_at_O_eV": -0.05, "atoms_within_3.5_Å_of_it_xyz": "O 0.00 0.00 0.00; Zn 0.47 0.42 -1.86; In 1.12 -1.51 1.18; In -1.89 -1.15 0.29; In -0.72 2.10 0.43; O -2.57 0.75 0.93; O -0.71 -2.40 1.39; O -0.28 2.39 -1.65; O 2.66 -0.11 1.31; O 2.21 1.29 -2.02; O 1.50 2.78 0.84; O -2.30 -1.75 -1.62; O -0.53 -0.21 -3.29; In 3.02 1.48 -0.05"}, "cell's_gap_eV": {"r²SCAN": 0.9, "HSE06": 1.99, "DD-PBE0": 2.67, "HISS": 2.9, "HSE06, relaxed": 2.04}, "calculated_static_permittivity_in_the_correction": 14.1, "charges": [{"charge": "+1", "starting_structures": "33, of which 1 shared their charge with a band, or had no bond to hold it", "it_is": "N bonded to an O", "bonds": ["O–N at 1.553 Å"], "its_anions": [{"atom": "O", "its_metals_(and_how_many_O_each_has)": "Zn at 2.01 Å (4 O), In at 2.15 Å (6 O), Zn at 2.25 Å (4 O), In at 2.65 Å (5 O)", "Bader_charge_e": -0.93}, {"atom": "N", "its_metals_(and_how_many_O_each_has)": "Zn at 2.02 Å (3 O), In at 2.17 Å (5 O), In at 2.34 Å (4 O)", "Bader_charge_e": -0.87}], "from_the_chosen_site_Å": 1.61, "film's_change": {"furthest_move": "Zn by 1.02 Å", "move_over_0.5_Å": "5 Zn, 2 In and 2 O", "bonds_broken": "1 In–O and 4 Zn–O", "bonds_made": "1 In–O and 4 Zn–O"}, "atoms_within_3.5_Å_xyz": "O 0.69 0.08 0.36; N -0.69 -0.08 -0.36; In -0.71 -2.17 0.21; Zn -0.61 0.30 -2.34; In 1.76 1.70 -0.56; Zn 0.91 0.41 2.33; In -1.92 1.90 -0.11; Zn 2.36 -1.36 -0.11; O 0.12 2.95 0.32; O -0.95 0.65 2.88; O 0.92 1.48 -2.59; O 2.93 0.05 -1.15; O 1.29 -2.89 0.19; O -0.21 -2.38 2.39", "its_own_atoms'_wavenumbers_cm⁻¹": [710, 565, 476, 408, 345, 287], "formation_energy_eV": {"r²SCAN": 5.55, "HSE06": 5.69, "DD-PBE0": 6.01, "HISS": 6.4, "HSE06, relaxed": 5.68}, "of_which_the_images'_correction_in_r²SCAN_eV": 0.11, "to_add_for_a_free_energy_eV": {"against": "1 bar of N₂ and 0.2 bar of O₂"}}, {"charge": "0", "starting_structures": "8, of which 1 shared their charge with a band, or had no bond to hold it", "its_anions": [{"atom": "N", "its_metals_(and_how_many_O_each_has)": "Zn at 1.93 Å (3 O), In at 2.22 Å (4 O), In at 2.28 Å (5 O), In at 2.38 Å (4 O)", "Bader_charge_e": -1.21, "spin": 0.67}], "atoms_with_at_least_0.1_of_the_hole's_spin": [{"atom": "N", "its_metals_(and_how_many_O_each_has)": "Zn at 1.93 Å (3 O), In at 2.22 Å (4 O), In at 2.28 Å (5 O), In at 2.38 Å (4 O)", "Bader_charge_e": -1.21, "spin": 0.67, "is_the_defect's_own_atom": true}], "from_the_chosen_site_Å": 0.07, "film's_change": {"furthest_move": "In by 0.12 Å"}, "atoms_within_3.5_Å_xyz": "N 0.00 0.00 0.00; Zn 0.44 0.40 -1.83; In 1.03 -1.62 1.12; In -0.80 2.09 0.41; In -2.02 -1.19 0.37; O 2.54 -0.12 1.29; O -2.68 0.73 0.94; O -0.84 -2.46 1.43; O -0.34 2.43 -1.68; O 1.44 2.79 0.82; O 2.15 1.32 -2.06; In 2.94 1.47 -0.08; O -2.32 -1.72 -1.58; O -0.56 -0.17 -3.29", "formation_energy_eV": {"r²SCAN": 4.71, "HSE06": 4.84, "DD-PBE0": 4.85, "HISS": 4.96, "HSE06, relaxed": 4.82}}, {"charge": "−1", "starting_structures": "25", "it_is": "a nitride ion", "its_anions": [{"atom": "N", "its_metals_(and_how_many_O_each_has)": "Zn at 1.93 Å (3 O), In at 2.15 Å (4 O), In at 2.18 Å (5 O), In at 2.21 Å (4 O)", "Bader_charge_e": -1.55}], "from_the_chosen_site_Å": 0.07, "film's_change": {"furthest_move": "O by 0.67 Å", "move_over_0.5_Å": "2 O and 1 Zn", "bonds_broken": "1 Zn–O", "bonds_made": "1 In–O and 1 Zn–O"}, "atoms_within_3.5_Å_xyz": "N 0.00 0.00 0.00; Zn 0.33 0.33 -1.87; In 1.06 -1.50 1.12; In -0.76 2.01 0.37; In -1.88 -1.13 0.28; O -0.79 -2.45 1.44; O -2.75 0.74 0.90; O 2.67 -0.04 1.36; O -0.37 2.44 -1.71; In 2.74 1.38 -0.21; O 1.43 2.81 0.79; O 2.07 1.28 -2.19; O -2.39 -1.74 -1.62; O -0.67 -0.15 -3.35", "its_own_atoms'_wavenumbers_cm⁻¹": [628, 495, 423], "highest_filled_Kohn–Sham_level,_where_it's_over_the_valence_edge_and_lies_at_the_defect,_from_the_conduction_edge_eV": {"HSE06": -1.52, "DD-PBE0": -2.2, "HISS": -2.29, "HSE06, relaxed": -1.57}, "formation_energy_eV": {"r²SCAN": 4.2, "HSE06": 3.95, "DD-PBE0": 3.66, "HISS": 3.78, "HSE06, relaxed": 3.92}, "of_which_the_images'_correction_in_r²SCAN_eV": 0.08, "to_add_for_a_free_energy_eV": {"against": "1 bar of N₂ and 0.2 bar of O₂"}}], "between_the_charges'_forms_in_r²SCAN_Å": {"+1 and 0": 1.6, "+1 and −1": 1.6, "0 and −1": 0.0}, "levels_from_the_conduction_edge_eV": {"(+1/−1)": {"r²SCAN": -0.68, "HSE06": -0.87, "DD-PBE0": -1.17, "HISS": -1.31, "HSE06, relaxed": -0.88}, "(+1/0)": {"r²SCAN": -0.85, "HSE06": -0.86, "DD-PBE0": -1.17, "HISS": -1.44, "HSE06, relaxed": -0.86}, "(0/−1)": {"r²SCAN": -0.5, "HSE06": -0.89, "DD-PBE0": -1.18, "HISS": -1.19, "HSE06, relaxed": -0.9}}, "those_levels_over_the_valence_edge_eV": {"(+1/−1)": {"r²SCAN": 0.23, "HSE06": 1.11, "DD-PBE0": 1.49, "HISS": 1.58, "HSE06, relaxed": 1.16}, "(+1/0)": {"r²SCAN": 0.06, "HSE06": 1.13, "DD-PBE0": 1.5, "HISS": 1.46, "HSE06, relaxed": 1.18}, "(0/−1)": {"r²SCAN": 0.4, "HSE06": 1.1, "DD-PBE0": 1.48, "HISS": 1.71, "HSE06, relaxed": 1.13}}, "correlation_energy_U,_the_second_electron's_level_less_the_first's_eV": {"r²SCAN": 0.34, "HSE06": -0.03, "DD-PBE0": -0.02, "HISS": 0.25, "HSE06, relaxed": -0.05}, "stablest_of_these_charges_at_the_conduction_edge,_before_any_hop": {"r²SCAN": "−1", "HSE06": "−1", "DD-PBE0": "−1", "HISS": "−1", "HSE06, relaxed": "−1"}, "those_methods_agree_on_it": true, "notes": ["Adding this defect and undoing it lowered the cell by 0.44 eV in r²SCAN, so the search began again from the lower cell, in which the chosen O may have moved, and all values are counted from that."], "note_on_the_runs": "A run of rough relaxations has up to four, with the time of all and the steps of the longest.", "run_times": ["rough r²SCAN relaxations of a search, in our DFT code, 58 runs (156 atoms): 64 to 1,558 s each on 4 vCPUs (AMD EPYC, Intel Xeon).", "relaxations with a learned potential, and not DFT, 4 runs (156 atoms): 5 to 6 s each on one shared H100.", "r²SCAN relaxation and single point, in our DFT code, 6 runs (156 atoms): 129 to 687 s each on 8 vCPUs (AMD EPYC, Intel Xeon).", "single points in HSE06, DD-PBE0, HISS, with the search for lower states, in our DFT code, 4 runs (156 atoms): 39 to 101 s each on one H100.", "HSE06 relaxation and single point, in our DFT code, 4 runs (156 atoms): 23 to 46 s each on one H100.", "r²SCAN force constants by finite differences, in our DFT code, 3 runs (156 atoms): 163 to 671 s each on 8 vCPUs (AMD EPYC, Intel Xeon).", "the molecule N₂ in each method, with its modes, in our DFT code (2 atoms): 270 s on 8 vCPUs (AMD EPYC).", "the molecule O₂ in each method, in our DFT code (2 atoms): 65 s on one H200.", "rough r²SCAN relaxations of a search, in our DFT code (156 atoms): 37 s on 8 vCPUs (AMD EPYC).", "single points in r²SCAN, HSE06, DD-PBE0, HISS, with the search for lower states, in our DFT code (156 atoms): 107 s on one H100.", "single points in HSE06, with the search for lower states, in our DFT code (156 atoms): 36 s on one H100."]}